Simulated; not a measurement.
{"property": "capture of carriers at a defect's level", "host": "monoclinic HfO₂", "formula": "HfO2", "space_group": "P2_1/c", "defect": "Mg on a site of Hf next to N on a site of O", "symbol": "Mg_Hf–N_O", "level": "(-2/-3)", "lies_on": "site 1 of O's 2 kinds (4 Hf at a mean 2.20 Å in the crystal)", "method": "Every value is calculated by DFT, and not measured, in our plane-wave PAW DFT code. Each is under its method's name: the screened hybrid HSE06; DD-r²SCAN, which is r²SCAN with a share of 1/ε∞ = 0.22 of unscreened exact exchange; the middle-range hybrid HISS; or plain r²SCAN, whose gap is too narrow. The cell has 144 sites, on r²SCAN's lattice, with one mean-value k-point and smooth cutoffs centred on 510 eV (HSE06 and HISS) and 540 eV (DD-r²SCAN and r²SCAN). Each charge's start came from a search of many sites, shapes and spins in r²SCAN and HSE06, on an earlier build. HSE06 relaxed those starts. To find two states that a downhill path joins, one charge's structure is then given the other charge and relaxed. Each method relaxed both states at those spins, and followed each along the line through the minima, with closed shells kept unpolarised. Lower electronic states were searched for at both minima's structures, and not at the other points. The points take a looser SCF tolerance than the default, which moved a test's energy by under 0.2 meV. Where the carrier leaves its orbital on the defect, the difference of the two curves is extended as a straight line. Levels have Kumagai and Oba's correction (Phys. Rev. B 89, 195205), and count from that method's own band edges. The ions beyond the cell are added, as a second vibration that a point charge displaces, to the relaxation energies, Huang–Rhys factors, light, barriers and cross-sections. Cross-sections follow Alkauskas, Yan and Van de Walle (Phys. Rev. B 90, 075202), on each method's anharmonic curves. All take HSE06's electron–phonon coupling with the bands within 26 meV of the edge, uncorrected for the cell's charge, and a point charge's Sommerfeld factor at HSE06's harmonic mean mass. That analysis is by our own code. There is no spin–orbit coupling, dispersion term, vibrational entropy or narrowing of the gap by vibrations.", "lab_check": {"result": "This kind missed most of the marks that were set before it was compared with measurements. Only its levels passed. The figures are HSE06's, mostly for Si, Ge and GaN, and no gate oxide or silicon nitride was checked.", "levels": "Passed in HSE06 and DD-r²SCAN, and missed in the other two. 55 of 57 were found, and missed by 0.13 eV on average (10% of the gap), and by up to 0.67. DD-r²SCAN's missed by 0.13, HISS's by 0.18 and r²SCAN's by 0.28. Differences within a host missed by 0.14 eV, which is 90% of their mean size, though those over 0.2 eV had the right sign in 93% of pairs. The only three in oxides (Ga₂O₃ and ZnO) were all about 0.4 eV too shallow (34 to 71% of their depth). HSE06's gaps of GaN and AlN are 8% too narrow, and the other hybrids' 5 to 16% too wide. Oxides' gaps may be further off.", "relaxation_energies": "Missed. 20 were too large by 0.17 eV on average (53% of the measured mean), as an offset and not a factor, and the other hybrids' were larger still. In GaN about 0.07 eV of that comes from how the measured ones are defined. Changes within a host were good to 28%, and those over 0.1 eV had the right sign in 96% of pairs. Ten phonon energies were 37% too low, largely as they leave out the ions beyond the cell.", "light": "Missed. All 16 energies were too low, by 0.45 eV on average (17%; DD-r²SCAN's missed by 12% and HISS's by 11%) and by up to 1.3 in ZnO, though changes over 0.2 eV within a host all had the right sign. Ten widths in GaN were within 11% on average, but their order was unreliable.", "cross_sections": "Missed badly. 30 of 44 got a value. The 16 that release under three times their relaxation energy were off by a median factor of 10, and by up to 10⁵. The other 14 were off by a median factor of about 6,000, and by up to 10¹⁰ or more, nearly all too low, as were all 7 at attractive centres.", "barriers": "Missed. The cross-sections' own had a value for only 11, which missed by 0.02 eV on average, or as much as their size. Of the 16 classical barriers on the curves, 8 were under 0.1 eV, and the rest were 0.12 to 2.3 eV. So a high barrier or a small cross-section here doesn't show that the real capture is slow."}, "known_error": "A random sample, of 69 levels of 25 defects, was repeated in HSE06 in a cell about twice as large, at one k-point. In gaps over 2 eV the levels moved by 0.3% of the gap on average, the relaxation energies by 1.5% of their mean and the barriers by 5% of theirs. In narrower gaps those were 1.3%, 7% and 27%, the last mostly in a few cases. Cross-sections typically moved under twofold, but at worst by over 10⁵ (in Ge). By the later, fuller set of those repeats, about one in nine distances between the minima, and one in seven Huang–Rhys factors, moved by 10% or more. Searching 26 crossings in all coordinates changed their barriers by about 20% of their mean, and lowered 5 by over 0.1 eV. In a small cell, VASP's HSE06 repeated 172 sums of the two relaxation energies to 0.3% of their mean in the wider gaps, and to 0.5% in the narrower. In one more it ended in another electronic state, and was 55% higher. A barrier that rests on an extended curve is rough. Searching 61 defects again, with three times the random moves, found a lower state at 7 of their 183 stable charges (4%).", "definitions": "Q is the mass-weighted distance along the straight line from the higher charge's minimum (x = 0) to the lower's (x = 1). A charge's relaxation energy is its energy at the other's structure above its own minimum. Its phonon energy is from the cell's curvature along Q about that minimum, and its Huang–Rhys factor counts the phonons in its relaxation. A barrier on the curves is the least classical energy at which the two states meet, with the carrier at its band's edge. Tunnelling or a crossing off the line can make a real activation energy far lower, and a repulsive centre's field adds to it. Marcus's is (released − λ)²/4λ, for the mean relaxation energy λ, where the two are within twofold. A capture is inverted if it releases more than the final charge's relaxation energy. Light's energies are vertical ones, between the level and that band's edge. They're given where they lie in the gap and both charges keep the carrier on the defect, and don't show that it glows. A width is at half height, for a Gaussian. It takes one vibration along the line for all those in the cell, and so is narrower than they would give wherever soft and stiff ones both take part. A cross-section is for direct capture by many phonons alone, into one final structure, and is the coefficient over √(3kT/m), with the density-of-states mass. It leaves out capture through excited or hydrogen-like states, other vibrations, Auger capture and light, so a real one can be far larger. The carrier is taken to be in its band, though many oxides trap holes by themselves. A host's atom between the sites, with an empty site beside it, has sometimes just swung aside by about 1 Å, with its bonds whole. A small v is a vacancy.", "notes_with_values_in_HSE06_unless_they_name_another_method": ["In this host HSE06 traps a hole with no defect, about 0.11 eV from its band's edge. So a defect binds one only by as much as its level is deeper than that.", "Some of these results are doubtful; see the notes after them."], "band_gap_eV": {"HSE06": 5.72, "DD-r²SCAN": 6.58, "HISS": 6.58, "r²SCAN": 4.59}, "level_above_valence_band_eV": {"HSE06": 2.14, "DD-r²SCAN": 2.67, "HISS": 2.83, "r²SCAN": 1.43}, "distance_between_the_minima_u½Å": {"HSE06": 2.94, "DD-r²SCAN": 2.96, "HISS": 2.99, "r²SCAN": 2.81}, "longest_move_of_an_atom_Å": {"HSE06": 0.15, "DD-r²SCAN": 0.16, "HISS": 0.17, "r²SCAN": 0.13}, "part_of_each_relaxation_energy_from_ions_beyond_the_cell_eV": 0.28, "states": [{"charge": -2, "net_spin_μB": 1, "structure_in_HSE06": "One N lies on a 4-fold site of O, with 3 Hf at 2.11 to 2.19 Å, 1 Mg at 2.38 Å and 3 O at 2.45 to 2.69 Å. One Mg lies on a 7-fold site of Hf, with 6 O at 2.01 to 2.43 Å and 1 N at 2.38 Å. Those two atoms are 2.38 Å apart.", "relaxation_energy_eV": {"HSE06": 1.16, "DD-r²SCAN": 1.22, "HISS": 1.3, "r²SCAN": 0.99}, "phonon_energy_meV": {"HSE06": 29, "DD-r²SCAN": 30, "HISS": 30, "r²SCAN": 28}, "Huang_Rhys_factor": {"HSE06": 33.0, "DD-r²SCAN": 35.0, "HISS": 37.0, "r²SCAN": 28.0}}, {"charge": -3, "net_spin_μB": 0, "structure_in_HSE06": "One N lies on a 4-fold site of O, with 3 Hf at 2.05 to 2.11 Å, 1 Mg at 2.20 Å and 2 O at 2.57 to 2.61 Å. One Mg lies on a 7-fold site of Hf, with 6 O at 2.02 to 2.54 Å and 1 N at 2.20 Å. Those two atoms are 2.20 Å apart.", "relaxation_energy_eV": {"HSE06": 1.25, "DD-r²SCAN": 1.29, "HISS": 1.33, "r²SCAN": 1.15}, "phonon_energy_meV": {"HSE06": 32, "DD-r²SCAN": 32, "HISS": 32, "r²SCAN": 31}, "Huang_Rhys_factor": {"HSE06": 34.0, "DD-r²SCAN": 35.0, "HISS": 36.0, "r²SCAN": 31.0}}], "electron_capture": {"reaction": "Mg_Hf–N_O(-2) + e⁻ → Mg_Hf–N_O(-3)", "centre": "repulsive", "energy_released_eV": {"HSE06": 3.58, "DD-r²SCAN": 3.91, "HISS": 3.75, "r²SCAN": 3.16}, "Marcus's_barrier_eV": {"HSE06": 1.17, "DD-r²SCAN": 1.4, "HISS": 1.13, "r²SCAN": 1.02}, "emitted_light_eV": {"HSE06": 2.33, "DD-r²SCAN": 2.62, "HISS": 2.42, "r²SCAN": 2.01}, "its_width_at_0_K_eV": {"HSE06": 0.54, "DD-r²SCAN": 0.55, "HISS": 0.55, "r²SCAN": 0.53}, "absorbed_light_that_frees_the_carrier_eV": {"HSE06": 4.74, "DD-r²SCAN": 5.13, "HISS": 5.05, "r²SCAN": 4.14}, "direct_multiphonon_cross_section_at_300_K_cm²": {"HSE06": "under 1e-24", "DD-r²SCAN": "under 1e-24", "HISS": "under 1e-24", "r²SCAN": "under 1e-24"}, "in_HSE06": {"coupling_eV_per_u½Å": 0.0056, "coupling_taken_at": "Mg_Hf–N_O(-3)", "Sommerfeld_factor_at_300_K": 0.00016}}, "hole_capture": {"reaction": "Mg_Hf–N_O(-3) + h⁺ → Mg_Hf–N_O(-2)", "centre": "attractive", "energy_released_eV": {"HSE06": 2.14, "DD-r²SCAN": 2.67, "HISS": 2.83, "r²SCAN": 1.43}, "barrier_rests_on_an_extended_curve_in": "HSE06, DD-r²SCAN, HISS and r²SCAN", "barrier_on_the_curves_eV": {"r²SCAN": 0.07}, "Marcus's_barrier_eV": {"HSE06": 0.18, "DD-r²SCAN": 0.4, "HISS": 0.43, "r²SCAN": 0.03}, "emitted_light_eV": {"HSE06": 0.98, "DD-r²SCAN": 1.45, "HISS": 1.53, "r²SCAN": 0.44}, "its_width_at_0_K_eV": {"HSE06": 0.51, "DD-r²SCAN": 0.53, "HISS": 0.55}, "absorbed_light_that_frees_the_carrier_eV": {"HSE06": 3.39, "DD-r²SCAN": 3.96, "HISS": 4.16, "r²SCAN": 2.58}, "doubts_on_the_cross_section": "With the coupling at Mg_Hf–N_O(-3) instead, HSE06 gives 2.1e-19 cm². An attractive centre often captures much faster through its hydrogen-like states.", "direct_multiphonon_cross_section_at_300_K_cm²": {"HSE06": 1.5e-16, "DD-r²SCAN": 6.7e-19, "HISS": 2.8e-19, "r²SCAN": 9.4e-15}, "its_range_among_the_hybrids_in_decades": 2.7, "in_HSE06": {"coupling_eV_per_u½Å": 0.0056, "coupling_taken_at": "Mg_Hf–N_O(-2)", "Sommerfeld_factor_at_300_K": 45.0, "coefficient_at_300_K_cm³_per_s": 9.7e-10, "cross_section_cm²": {"150 K": 8.2e-17, "450 K": 3e-16}, "its_activation_energy_near_300_K_eV": 0.04}}, "agreement_between_methods": {"the_level_lies": {"in the gap's lower half": "HSE06, DD-r²SCAN, HISS and r²SCAN"}, "the_lower_barrier_on_the_curves_is": {"the hole's": "HSE06, DD-r²SCAN, HISS and r²SCAN"}, "the_electron's_capture_is": {"inverted": "HSE06, DD-r²SCAN, HISS and r²SCAN"}, "the_hole's_capture_is": {"inverted": "HSE06, DD-r²SCAN, HISS and r²SCAN"}, "range_of_λ_among_the_hybrids_as_percent_of_its_mean": 9}, "atoms_in_HSE06": {"orbital_that_takes_the_carrier": "By Löwdin's projections at x = 0.5 and one k-point, which can make like atoms differ, it has 62% on N1 (mostly p) and 6% on O7 (mostly p), and 1% on the half of the atoms that is furthest from the defect.", "bonds_and_near_distances_that_change_most_Å_from_-2_to_-3": ["N1–Mg1 2.382 → 2.203", "Hf2–N1 2.189 → 2.063", "O6–Mg1 2.430 → 2.540", "O2–Mg1 2.018 → 2.114", "O10–Hf1 2.145 → 2.237", "Hf3–N1 2.190 → 2.107"], "columns": "atom | place at x = 0, in Å from the defect's middle | move to x = 1, in Å | moments at x = 0 and 1, in μB | Bader charges likewise", "nearest_atoms": ["N1 | -0.60 -0.82 0.62 | -0.03 0.06 -0.02 | 0.67 0.00 | -1.35 -1.81", "Mg1 | 0.60 0.82 -0.62 | -0.05 -0.07 0.12 | 0.03 0.00 | 1.77 1.77", "O1 | 2.28 -0.25 -0.31 | 0.01 0.00 0.01 | 0.01 0.00 | -1.39 -1.39", "O2 | 1.66 2.38 -1.33 | -0.02 -0.02 0.01 | 0.00 0.00 | -1.40 -1.39", "Hf1 | 0.08 -2.20 2.06 | -0.05 0.06 -0.10 | 0.03 0.00 | 2.71 2.69", "O3 | 1.24 1.48 1.35 | 0.04 0.05 0.01 | 0.02 0.00 | -1.38 -1.38", "Hf2 | -2.14 0.42 1.57 | 0.06 -0.03 -0.05 | 0.03 0.00 | 2.73 2.70", "Hf3 | -1.69 -1.68 -1.07 | 0.04 0.00 0.08 | 0.04 0.00 | 2.73 2.70", "O4 | -0.17 -0.62 -2.09 | 0.01 -0.02 -0.01 | 0.01 0.00 | -1.43 -1.43", "O5 | -1.12 1.95 0.41 | -0.02 0.09 0.03 | 0.03 0.00 | -1.43 -1.43", "O6 | -0.72 1.96 -2.31 | -0.03 0.00 0.00 | 0.00 0.00 | -1.41 -1.41", "O8 | -2.95 -0.25 -0.31 | -0.03 -0.01 0.00 | 0.01 0.00 | -1.36 -1.36", "O9 | -1.03 -0.63 3.27 | 0.00 -0.01 0.00 | 0.00 0.00 | -1.41 -1.41"]}, "curves_in_HSE06": {"columns": "x | Q in u½Å | the cell's energy in eV above its own minimum, of Mg_Hf–N_O(-2) | of Mg_Hf–N_O(-3). Brackets mark a point that the curve leaves out, as one charge's electrons are changing their state there or before it, and a dash one that wasn't obtained.", "points": ["-1.74 | -5.11 | 2.598 | 6.569", "-1.27 | -3.74 | 1.398 | 4.648", "-0.83 | -2.44 | 0.598 | 3.088", "-0.40 | -1.17 | 0.139 | 1.848", "0.00 | 0.00 | 0.000 | 0.964", "0.25 | 0.73 | 0.055 | 0.550", "0.50 | 1.47 | 0.220 | 0.248", "0.75 | 2.20 | 0.495 | 0.063", "1.00 | 2.94 | 0.875 | 0.000", "1.75 | 5.14 | – | 0.610", "2.13 | 6.25 | – | 1.411", "2.52 | 7.39 | – | 2.613"]}, "host_crystal": {"primitive_cell_Å": ["5.1136 0.0000 -0.0068", "0.0000 5.1816 0.0000", "-0.8647 0.0000 5.2237"], "supercell_matrix": [[-1, 2, -1], [1, 2, 1], [2, -1, -1]], "nearest_image_Å": 12.4, "means_over_directions_in_r²SCAN": {"optical_permittivity": 4.55, "static_permittivity": 17.6, "mean_longitudinal_optical_phonon_meV": 83}, "masses_of_one_band_and_valley_in_HSE06": {"electron": {"density_of_states": 1.6, "harmonic_mean": 1.3}, "hole": {"density_of_states": 3.1, "harmonic_mean": 2.7}}}, "notes_on_the_results": {"notes_with_values_in_HSE06_unless_they_name_another_method": ["This Mg_Hf–N_O(-2) lies 0.43 eV above the lowest that was found at that charge, and so is metastable. The level between the two charges' lowest states is at 2.57 eV from the valence band's edge.", "Mg_Hf–N_O(-2) is never the lowest charge (a negative U), by at least 0.02 eV: 0 and -3 are equal at 2.59 eV from the valence band's edge, though their lowest states and its own aren't all on one kind of site.", "In the search for starts this pair at -3 lay above its separated parts at every Fermi level, so there it isn't bound, and would last only while they can't move."]}, "run_times": ["HSE06 relaxation and search for lower electronic states in our DFT code, 4 runs (144 atoms): 30 to 47 s each on one H100.", "HSE06 in our DFT code: both charges' relaxations, the points of both curves, and the searches for lower electronic states (144 atoms): 260 s on one H100.", "HSE06 relaxation of the perfect supercell, and band edges in the primitive cell, in our DFT code (144 atoms): 19 s on one H200.", "HSE06 electron–phonon couplings with the band edges in our DFT code (144 atoms): 179 s on one H100.", "DD-r²SCAN in our DFT code: both charges' relaxations, the points of both curves, and the searches for lower electronic states (144 atoms): 352 s on one H100.", "DD-r²SCAN relaxation of the perfect supercell, and band edges in the primitive cell, in our DFT code (144 atoms): 17 s on one H200.", "HISS in our DFT code: both charges' relaxations, the points of both curves, and the searches for lower electronic states (144 atoms): 361 s on one H100.", "HISS relaxation of the perfect supercell, and band edges in the primitive cell, in our DFT code (144 atoms): 49 s on one H200.", "r²SCAN in our DFT code: both charges' relaxations, the points of both curves, and the searches for lower electronic states (144 atoms): 1,228 s on 32 vCPUs (Intel Xeon 6975P-C).", "r²SCAN relaxation of the perfect supercell, and band edges in the primitive cell, in our DFT code (144 atoms): 20 s on 32 vCPUs (AMD EPYC)."]}